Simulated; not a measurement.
{"formula": "Ba2GeTeSe5", "space_group": "Cmc2_1", "property": "orbital make-up of the electronic states", "method": {"name": "r²SCAN+rVV10, with Löwdin's projections of the states", "program": "our DFT code", "known_error": "In our tests on 61 crystals, our DFT code and VASP agreed within 0.05 eV on a centre and 1 point on a share nine times in ten, but another choice of orbitals often changes a share by 10 to 60% of itself, and typically moves a centre by 0.1 eV, or by 0.3 for an early metal's d and 0.7 for a metal's p."}, "notes": ["Our DFT code projects the states on free atoms' orbitals, made orthogonal by Löwdin's method, and our own script averages over energy, so counts and shares are approximate.", "A shell's centre is the mean energy of the middle 80% of its filled states, over all its element's atoms, and its marks are the means around their 10% and 90% points. Its count includes its share of the bonds, so a formally empty shell has one too.", "Energies are from the Fermi level, and states are counted down to −17 eV. A shell may have gaps between its marks, so its centre is a mean and needn't be a level. Weight in a distant band can pull a mark far out, and the centre too.", "Densities of states are of both spins, and are converged to about 5%, except beside narrow peaks and in dips. Those at the Fermi level are averaged over about 0.1 eV, so beside a steep edge they take in its tail.", "The rest of the states lies in shells that aren't named, such as most elements' outer s, or in no orbital, as between the atoms. Most metals' empty p shells aren't projected on, so their neighbours' counts and shares take in part of that weight.", "The empty d shell of Ba is projected on for the shares, and not for the counts.", "The d shell of Ba is wide enough to take in part of the neighbours' states, so its weight at the Fermi level can be too high.", "These states are calculated without spin–orbit coupling, which would split Ba 5p, Se 4p and Te 5p."], "structure": {"cell": {"a": 4.671, "b": 17.903, "c": 12.909}, "sites": [["Ba", "4a", 0, 0.1058, 0], ["Ba", "4a", 0, 0.1359, 0.3617], ["Ge", "4a", 0, 0.4454, 0.2716], ["Te", "4a", 0, 0.2107, 0.6462], ["Se", "4a", 0, 0.0302, 0.6959], ["Se", "4a", 0, 0.2919, 0.0446], ["Se", "4a", 0, 0.3221, 0.346], ["Se", "4a", 0, 0.3527, 0.6789], ["Se", "4a", 0, 0.4828, 0.9291]], "relaxed_in": "r²SCAN+rVV10", "starting_structure": "a calculated one from the Alexandria database"}, "values": {"filled_shells": {"Ba 5p": {"electrons_per_atom": 6.0, "centre_eV": -13.19, "lower_mark_eV": -13.9, "upper_mark_eV": -12.4}, "Ge 4s": {"electrons_per_atom": 1.5, "centre_eV": -8.78, "lower_mark_eV": -14.1, "upper_mark_eV": -2.9}, "Ge 4p": {"electrons_per_atom": 2.3, "centre_eV": null, "lower_mark_eV": null, "upper_mark_eV": -1.7}, "Te 5s": {"electrons_per_atom": 1.9, "centre_eV": -11.75, "lower_mark_eV": -14.9, "upper_mark_eV": -5.4}, "Te 5p": {"electrons_per_atom": 3.5, "centre_eV": null, "lower_mark_eV": null, "upper_mark_eV": -0.8}, "Se 4p": {"electrons_per_atom": 4.8, "centre_eV": -2.67, "lower_mark_eV": -5.5, "upper_mark_eV": -1.4}}, "states_at_the_fermi_level_per_eV_per_atom": 0.12, "mean_states_per_eV_per_atom_in_ranges_from_the_fermi_level": {"−1.5 to 0 eV": 0.36, "−0.3 to 0 eV": 0.15, "0 to 0.3 eV": 0.11, "0 to 1.5 eV": 0.16}, "shares_at_the_fermi_level_percent": {"Se 4p": 41, "Te 5p": 25, "Ge 4p": 9, "Ge 4s": 9, "Ba 5d": 6, "Te 5s": 1, "the rest": 8}, "states_at_the_fermi_level_per_eV_per_atom_of_its_element": {"Ba 5d": 0.03, "Ge 4s": 0.097, "Ge 4p": 0.099, "Te 5s": 0.007, "Te 5p": 0.27, "Se 4p": 0.087}}, "ground_state": {"method": "r²SCAN+rVV10", "program": "our DFT code", "energy_above_hull_meV_per_atom": 87, "magnetic_order": "none"}, "notes_on_the_results": {"notes": ["Part of Ge 4p lies far down, among the s bands, which pull its lower mark down to −13.2 eV, and can pull its centre too, which comes out at −5.27 eV, so neither is given as a value.", "Part of Te 5p lies far down, among the s bands, which pull its lower mark down to −8.9 eV, and can pull its centre too, which comes out at −4.13 eV, so neither is given as a value.", "Within 1.5 eV of the Fermi level the density of states, per eV and atom and averaged over about 0.1 eV, is highest (1.32) at the lower end of that range. Within 1.5 eV of the Fermi level it is lowest (0.10) at −0.75 eV."]}, "run_times": {"this_property": ["Our DFT code, r²SCAN+rVV10 single point with density of states, 2 runs (18 atoms, 192 k-points, 1,125-point k-mesh for the density of states): 5.0 to 5.1 min each on 16 vCPUs (AMD EPYC).", "Of these, the runs added for the analysis of the shells (methods run: r²SCAN+rVV10) used 81 vCPU-minutes.", "Of these, the runs added for the analysis of the Fermi level (methods run: r²SCAN+rVV10) used 82 vCPU-minutes.", "A calculation may also rest on runs that weren't added for it."]}}